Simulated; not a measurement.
{"formula": "KAg2Cd2F7", "space_group": "Imm2", "property": "effective masses", "method": {"name": "r²SCAN without spin–orbit coupling or phonons, as the bare bands' conductivity masses, averaged over each edge's carriers at 300 K", "program": "The DFT code and BoltzTraP2 26.3.1"}, "notes": ["A carrier's mass is the harmonic mean over directions.", "The distance to the next band is the least at one k-point, among the states within 0.1 eV of the edge.", "Values are capped at 50 mₑ. A heavier mass is only rough, and the interpolation's noise can make it far too light.", "Coordinates of k are in the reciprocal axes of the conventional cell.", "The remaining notes are on the crystal's structure and ground state.", "r²SCAN puts Cu's and Ag's filled d levels too high, so such a compound's gap is typically 1 to 2 eV too narrow, and can close."], "caution": "Some of these results are doubtful; see the notes after them.", "structure": {"cell": {"a": 4.351, "b": 20.219, "c": 4.603}, "sites": [["K", "2a", 0, 0, 0], ["Ag", "4d", 0, 0.2735, 0.4551], ["Cd", "4d", 0, 0.3932, 0.9559], ["F", "2b", 0, 0.5, 0.9085], ["F", "4d", 0, 0.1044, 0.4477], ["F", "4d", 0, 0.2811, 0.955], ["F", "4d", 0, 0.3945, 0.4513]], "relaxed_in": "r²SCAN", "starting_structure": "a calculated one from the Alexandria database"}, "values": {"electron_mass_mₑ": 0.6, "electron_masses_by_direction_mₑ": {"along c": 0.51, "along a": 0.53, "along b": 0.86}, "electron_density_of_states_mass_mₑ": 0.6, "effective_density_of_conduction_states_at_300_K_per_cm3": 1.2e+19, "conduction_bottom_at": "Γ", "distance_to_the_next_conduction_band_eV": 2.37, "hole_mass_mₑ": 2.3, "hole_masses_by_direction_mₑ": {"along c": 0.92, "along a": 4.5, "along b": "over 50"}, "hole_density_of_states_mass_mₑ": 6.3, "effective_density_of_valence_states_at_300_K_per_cm3": 4e+20, "valence_top_at": "zone-boundary point k = (0.5, 0, 0.5)", "distance_to_the_next_valence_band_eV": 0.0}, "ground_state": {"method": "r²SCAN", "program": "dft", "energy_above_hull_meV_per_atom": 76, "magnetic_order": "none"}, "notes_on_the_results": {"notes": ["Holes, whose edge lies at the zone-boundary point k = (0.5, 0, 0.5): 0.92 mₑ along c, 4.54 along a and 2600 along b, with a harmonic mean of 2.30. Their density-of-states mass, with all bands and valleys, is 6.29 mₑ. Two bands meet at the edge, to within 5 meV.", "The gap of these bands, 1.19 eV, is well under HSE06's with spin–orbit coupling, 2.58, so their edges may be other states than the real ones, or have other shapes."], "on_the_method": {"known_error": "These bands' gap is far from HSE06's, which our tests don't cover, and a light band's mass can then be off by a factor of two or more."}}, "run_times": {"this_property": ["r²SCAN single point with band energies, 2 runs (12 atoms, 48 k-points): 10 s (bands at 1 k-point) and 25 s (bands at 57 k-points) on 4 vCPUs (Intel Xeon).", "r²SCAN single point with band energies, 4 runs (12 atoms, 48 k-points): from 21 s (bands at 251 k-points) to 28 s (bands at 320 k-points) on 16 vCPUs (Intel Xeon), summing to 1.7 min.", "BoltzTraP2, band interpolation and Boltzmann transport (12 atoms, 3 bands, 492 irreducible k-points): 4 s on 4 vCPUs (AMD EPYC).", "Together these used 30 vCPU-minutes."]}}